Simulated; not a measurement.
{"material": "amorphous SiO₂/largely crystalline HfO₂ with an oxide layer of 50% Mg and 50% Nb", "family": "dipole layers between amorphous silica and largely crystalline hafnia", "design": {"dopant": "Nb", "codopant": "Mg", "share": 50}, "added_cations_1e14_per_cm2": {"Mg": 3.63, "Nb": 3.63}, "method": "Learned potentials made this structure. NEP89 quenched the two films, and PET-MAD relaxed them, and then, with every mass set to 25 u, melted the middle of the stack at 5000 K, held it at 3200 K for 4.5 ps, cooled it to 1400 K in 9 ps and then to 100 K, and relaxed it. r²SCAN at 500 eV (PAW, Γ point, dipole correction) then relaxed it for up to 12 steps, towards 0.12 eV/Å. Atoms tagged 0 stayed where the potentials put them, and those tagged 2 moved as one body. The undoped stacks' and crystalline oxides' values were calculated beforehand in the DFT code, with the same PAW files. A threshold shift is the vacuum step of a blank, which is the same stack with a layer of HfO₂, less this stack's.", "check_against_measurements": "This method missed its check: for six elements, differences between mean shifts were 0.32 V off, where 0.25 was allowed and predicting no change gives 0.44. That supports a large change's direction, and not its size. The other quantities are unchecked. No measured shift was compared for Nb.", "limits": "There is no silicon channel, gate metal or fixed charge, and the layer was put at the interface by hand. The potentials have no explicit long-range electrostatics. PET-MAD's energies favour large dipoles more than r²SCAN's do, so it probably exaggerates differences between layers. The slab's free faces can set its gap. The melt's height is fixed by an assumed volume for each oxide, which the added thickness mostly repeats.", "note": "This is one small glass. Its step scatters from glass to glass by 0.6 to 1.2 V, depending on the layer, so only the mean of many is a prediction. A state's shares are as the DFT code divides it among the atoms, and another division would give other shares.", "zero_of_the_shifts": "The blank only adds HfO₂ to HfO₂, which should shift nothing, yet its vacuum step lies 0.26 ± 0.05 V from that of the stack with no layer, for an unknown cause. So the zero of these shifts is unsure by about that much, and those from the blank were mostly more negative than the measured ones. This layer's mean shift is negative from the blank and positive from the stack with no layer, so the calculation doesn't show which way it moves a threshold.", "threshold_shift_of_all_cells_V": {"mean": -0.062, "standard_error": 0.082, "cells": 128, "mean_from_the_stack_with_no_layer": 0.203}, "r2SCAN": {"vacuum_step_hafnia_less_silica_eV": -0.176, "slab_gap_eV": 2.954, "highest_filled_state_shares": {"O": 0.95, "Si": 0.0, "Hf": 0.05, "Nb": 0.0, "Mg": 0.0}, "lowest_empty_state_shares": {"O": 0.34, "Si": 0.01, "Hf": 0.01, "Nb": 0.64, "Mg": 0.01}, "threshold_shift_V": -1.219, "largest_force_left_eV_per_angstrom": 0.075, "dopants": {"Mg": {"effective_coordination_number": 3.97, "oxygen_bond_angstrom": 1.992, "share_of_its_oxygens_on_Si": 0.2, "share_of_its_oxygens_on_Hf": 0.6}, "Nb": {"effective_coordination_number": 4.47, "oxygen_bond_angstrom": 1.908, "share_of_its_oxygens_on_Si": 0.35, "share_of_its_oxygens_on_Hf": 0.47}}, "Si_O_Si_bridges": 43, "oxygens_on_one_Si": 10, "O_O_bonds": 0}, "structure_from_the_learned_potentials": {"cell_angstrom": [10.5, 10.5, 29.0], "elements": "O O Si O Si O O O O O Si Si O O O O O O O Si O O Si O O O O O Si O O O O Si O Si O Si O O Si O O O Si O O O Si O Si Si Si Si Si O O O O O O O O O Si Si Si Si O Si O Si O O O Hf O O O O O O O Hf Hf O O O O O Hf Hf O O O O O O Hf Hf O O Hf O Hf O O Hf Hf O Hf Hf O O Hf O Hf O O Hf O O O O O O Hf O Hf O O Hf O O O Hf O Hf Hf O O Hf Hf O Nb Mg O O O O O Mg O Nb O Nb O O O O Mg O O Nb O Mg", "tags": "1110110010000111110001001100101010111010100110110100000000110000011111112122121211122221112122111121111112211221122212222121222211221112112221121111111111111111111111", "positions_angstrom": [[1.238, 4.257, 12.492], [10.422, 1.22, 9.253], [1.425, 0.619, 9.482], [2.556, 7.418, 8.78], [2.883, 1.108, 12.34], [7.117, 0.978, 16.429], [2.048, 0.667, 7.953], [3.734, 3.728, 6.02], [1.395, 9.552, 9.952], [0.396, 8.59, 7.736], [4.088, 7.032, 8.43], [5.14, 9.681, 6.901], [4.251, 5.845, 7.343], [5.118, 8.74, 14.703], [6.505, 9.193, 12.641], [9.34, 5.351, 11.441], [0.044, 7.29, 9.788], [0.909, 6.62, 12.006], [7.866, 5.01, 7.631], [4.957, 4.532, 6.704], [5.914, 10.472, 8.103], [8.115, 0.087, 9.536], [1.022, 4.642, 8.594], [4.654, 8.32, 7.64], [4.048, 10.487, 12.696], [6.517, 8.681, 10.177], [7.579, 8.41, 7.932], [7.849, 2.363, 8.37], [1.217, 0.119, 14.829], [9.134, 9.117, 5.859], [1.66, 0.914, 13.43], [1.551, 3.405, 7.682], [7.41, 4.394, 9.956], [1.189, 8.236, 9.084], [8.698, 7.876, 11.576], [9.94, 6.896, 11.208], [8.858, 4.337, 13.919], [7.139, 3.821, 8.45], [3.521, 5.574, 11.872], [9.204, 5.132, 5.488], [1.952, 5.329, 11.509], [6.347, 9.361, 5.826], [3.873, 10.435, 6.228], [1.916, 5.028, 9.901], [7.071, 8.102, 11.583], [7.524, 7.031, 5.744], [0.426, 7.304, 16.265], [2.269, 1.202, 10.778], [2.306, 0.413, 6.37], [4.149, 8.001, 12.265], [7.704, 5.474, 6.082], [7.001, 9.549, 8.926], [0.225, 5.644, 5.875], [2.143, 3.384, 6.14], [7.676, 8.526, 6.306], [5.615, 3.677, 7.921], [6.231, 4.824, 5.676], [2.024, 1.841, 5.636], [4.719, 6.649, 9.846], [8.877, 2.518, 10.809], [0.423, 7.21, 5.419], [0.58, 5.734, 7.469], [1.295, 9.807, 5.704], [1.266, 4.502, 5.311], [0.193, 8.676, 6.144], [4.676, 6.693, 11.47], [8.947, 4.11, 10.424], [8.831, 1.536, 9.467], [10.095, 4.189, 9.28], [6.268, 2.367, 16.404], [9.487, 0.092, 17.81], [4.913, 9.174, 13.148], [9.182, 6.812, 21.854], [0.469, 2.88, 19.77], [7.433, 9.564, 23.628], [5.685, 8.275, 23.248], [3.972, 2.884, 19.826], [2.187, 4.292, 21.665], [8.015, 9.304, 15.694], [3.936, 1.882, 23.687], [9.64, 2.782, 17.607], [5.847, 7.937, 17.709], [0.359, 8.203, 19.742], [9.189, 3.033, 23.253], [0.434, 0.448, 22.154], [5.69, 4.283, 21.668], [0.438, 1.882, 23.682], [7.473, 2.946, 19.523], [0.373, 0.208, 19.996], [7.095, 3.738, 16.297], [9.183, 8.276, 23.247], [9.081, 9.41, 19.532], [3.93, 9.566, 23.622], [7.434, 7.124, 23.675], [2.255, 2.699, 17.888], [2.2, 7.854, 18.072], [3.84, 5.438, 19.973], [0.693, 1.122, 16.06], [7.434, 5.692, 22.148], [9.004, 3.924, 16.091], [7.437, 0.081, 20.004], [5.319, 2.629, 17.702], [5.75, 9.356, 19.502], [7.521, 5.44, 19.982], [2.215, 9.234, 19.6], [3.932, 7.126, 23.674], [3.934, 4.321, 23.62], [2.215, 4.058, 19.596], [3.865, 1.362, 18.452], [0.43, 9.567, 23.619], [3.933, 5.695, 22.148], [0.423, 6.756, 18.353], [4.053, 8.18, 19.692], [7.438, 1.88, 23.689], [3.935, 0.448, 22.16], [0.436, 4.322, 23.616], [4.032, 6.682, 18.255], [5.688, 9.534, 21.67], [2.185, 6.814, 21.85], [5.689, 3.03, 23.255], [2.187, 1.562, 21.866], [9.0, 2.126, 15.07], [5.684, 6.808, 21.858], [2.336, 9.584, 15.192], [2.182, 9.538, 21.664], [9.187, 4.287, 21.665], [2.187, 3.034, 23.25], [5.688, 1.559, 21.873], [5.775, 3.938, 19.536], [2.218, 0.141, 18.165], [9.185, 1.562, 21.869], [7.436, 0.445, 22.161], [9.666, 6.929, 13.985], [10.193, 9.865, 14.747], [9.11, 7.894, 17.851], [2.183, 8.278, 23.244], [3.954, 0.184, 20.094], [9.175, 3.944, 19.519], [0.434, 5.697, 22.143], [7.439, 4.32, 23.623], [9.178, 9.537, 21.668], [7.417, 6.644, 18.285], [0.581, 1.421, 18.298], [0.435, 7.126, 23.67], [4.423, 3.522, 14.0], [2.333, 7.942, 16.065], [5.707, 5.411, 18.139], [0.409, 4.702, 15.409], [3.699, 2.518, 12.506], [6.282, 6.674, 11.838], [7.437, 8.1, 19.705], [1.977, 4.118, 16.508], [9.189, 5.281, 17.887], [10.392, 5.164, 13.664], [5.155, 10.423, 17.862], [9.086, 0.54, 15.955], [7.763, 6.571, 15.996], [5.349, 2.237, 15.052], [3.777, 6.652, 16.257], [2.997, 3.778, 14.995], [6.05, 9.609, 16.298], [0.41, 5.446, 19.985], [2.062, 5.34, 18.001], [9.166, 7.76, 15.66], [5.306, 5.112, 14.035], [5.398, 6.716, 15.214]]}, "structure_after_r2SCAN": {"cell_angstrom": [10.5, 10.5, 29.0], "elements": "O O Si O Si O O O O O Si Si O O O O O O O Si O O Si O O O O O Si O O O O Si O Si O Si O O Si O O O Si O O O Si O Si Si Si Si Si O O O O O O O O O Si Si Si Si O Si O Si O O O Hf O O O O O O O Hf Hf O O O O O Hf Hf O O O O O O Hf Hf O O Hf O Hf O O Hf Hf O Hf Hf O O Hf O Hf O O Hf O O O O O O Hf O Hf O O Hf O O O Hf O Hf Hf O O Hf Hf O Nb Mg O O O O O Mg O Nb O Nb O O O O Mg O O Nb O Mg", "tags": "1110110010000111110001001100101010111010100110110100000000110000011111112122121211122221112122111121111112211221122212222121222211221112112221121111111111111111111111", "positions_angstrom": [[1.266, 4.153, 12.359], [10.404, 1.209, 9.215], [1.405, 0.615, 9.46], [2.556, 7.418, 8.78], [2.911, 1.082, 12.239], [7.141, 0.826, 16.253], [2.048, 0.667, 7.953], [3.734, 3.728, 6.02], [1.378, 9.557, 9.943], [0.396, 8.59, 7.736], [4.088, 7.032, 8.43], [5.14, 9.681, 6.901], [4.251, 5.845, 7.343], [5.111, 8.641, 14.591], [6.507, 9.191, 12.585], [9.361, 5.345, 11.407], [0.072, 7.288, 9.817], [0.966, 6.549, 11.986], [7.866, 5.01, 7.631], [4.957, 4.532, 6.704], [5.914, 10.472, 8.103], [8.105, 0.085, 9.545], [1.022, 4.642, 8.594], [4.654, 8.32, 7.64], [4.068, 10.456, 12.586], [6.5, 8.662, 10.148], [7.579, 8.41, 7.932], [7.849, 2.363, 8.37], [1.215, -0.043, 14.623], [9.134, 9.117, 5.859], [1.672, 0.85, 13.292], [1.551, 3.405, 7.682], [7.418, 4.387, 9.952], [1.189, 8.236, 9.084], [8.708, 7.882, 11.529], [9.968, 6.892, 11.246], [8.87, 4.19, 13.737], [7.139, 3.821, 8.45], [3.557, 5.524, 11.836], [9.204, 5.132, 5.488], [1.996, 5.279, 11.46], [6.347, 9.361, 5.826], [3.873, 10.435, 6.228], [1.965, 5.023, 9.849], [7.082, 8.091, 11.55], [7.524, 7.031, 5.744], [0.443, 7.123, 16.028], [2.281, 1.216, 10.695], [2.306, 0.413, 6.37], [4.155, 7.977, 12.156], [7.704, 5.474, 6.082], [7.001, 9.549, 8.926], [0.225, 5.644, 5.875], [2.143, 3.384, 6.14], [7.676, 8.526, 6.306], [5.615, 3.677, 7.921], [6.231, 4.824, 5.676], [2.024, 1.841, 5.636], [4.747, 6.599, 9.812], [8.884, 2.513, 10.802], [0.423, 7.21, 5.419], [0.58, 5.734, 7.469], [1.295, 9.807, 5.704], [1.266, 4.502, 5.311], [0.193, 8.676, 6.144], [4.708, 6.645, 11.436], [8.957, 4.102, 10.412], [8.824, 1.532, 9.467], [10.104, 4.176, 9.268], [6.272, 2.202, 16.211], [9.509, -0.166, 17.595], [4.904, 9.138, 13.066], [9.185, 6.547, 21.62], [0.454, 2.641, 19.522], [7.435, 9.3, 23.393], [5.688, 8.011, 23.013], [3.966, 2.635, 19.621], [2.19, 4.027, 21.43], [8.033, 9.161, 15.485], [3.939, 1.617, 23.452], [9.605, 2.488, 17.346], [5.887, 7.735, 17.474], [0.357, 7.946, 19.508], [9.192, 2.768, 23.018], [0.437, 0.183, 21.919], [5.693, 4.019, 21.433], [0.441, 1.617, 23.446], [7.457, 2.709, 19.27], [0.394, -0.049, 19.768], [7.105, 3.569, 16.109], [9.186, 8.012, 23.012], [9.09, 9.161, 19.309], [3.933, 9.301, 23.387], [7.437, 6.859, 23.44], [2.257, 2.465, 17.67], [2.199, 7.629, 17.846], [3.846, 5.18, 19.733], [0.697, 0.94, 15.861], [7.437, 5.428, 21.913], [9.013, 3.691, 15.87], [7.447, -0.171, 19.762], [5.297, 2.437, 17.486], [5.762, 9.112, 19.278], [7.527, 5.189, 19.74], [2.215, 8.996, 19.368], [3.934, 6.861, 23.439], [3.937, 4.056, 23.385], [2.212, 3.82, 19.369], [3.865, 1.13, 18.243], [0.433, 9.302, 23.384], [3.936, 5.43, 21.913], [0.438, 6.516, 18.114], [4.062, 7.933, 19.45], [7.441, 1.615, 23.454], [3.938, 0.183, 21.925], [0.439, 4.058, 23.381], [4.022, 6.448, 18.023], [5.691, 9.27, 21.435], [2.188, 6.55, 21.615], [5.692, 2.765, 23.02], [2.19, 1.297, 21.631], [8.999, 1.927, 14.795], [5.687, 6.543, 21.623], [2.333, 9.404, 14.93], [2.185, 9.273, 21.429], [9.19, 4.022, 21.43], [2.19, 2.769, 23.016], [5.69, 1.294, 21.638], [5.761, 3.712, 19.304], [2.227, -0.096, 17.934], [9.188, 1.298, 21.634], [7.439, 0.18, 21.926], [9.663, 6.794, 13.777], [10.198, 9.708, 14.519], [9.114, 7.664, 17.608], [2.186, 8.013, 23.009], [3.949, -0.074, 19.862], [9.155, 3.7, 19.294], [0.436, 5.432, 21.908], [7.442, 4.056, 23.388], [9.181, 9.273, 21.433], [7.421, 6.41, 18.053], [0.585, 1.173, 18.085], [0.438, 6.862, 23.435], [4.505, 3.447, 13.845], [2.356, 7.771, 15.836], [5.708, 5.198, 17.902], [0.415, 4.499, 15.254], [3.738, 2.485, 12.353], [6.312, 6.657, 11.803], [7.45, 7.846, 19.482], [1.973, 3.862, 16.3], [9.194, 5.042, 17.643], [10.408, 5.031, 13.531], [5.179, 10.222, 17.661], [9.09, 0.388, 15.758], [7.724, 6.44, 15.755], [5.362, 2.08, 14.854], [3.812, 6.498, 16.037], [3.072, 3.743, 14.814], [6.094, 9.444, 16.127], [0.421, 5.199, 19.74], [2.084, 5.114, 17.766], [9.17, 7.615, 15.48], [5.412, 5.016, 13.864], [5.512, 6.581, 15.112]]}, "run_times": ["melt and quench of 2 cells with the learned potential PET-MAD, 64 runs (166 atoms): 3,460 to 5,289 s each on 4 vCPUs (AMD EPYC).", "r²SCAN relaxation, 128 runs (166 atoms): 103 to 1,461 s each on 16 vCPUs (AMD EPYC, Intel Xeon).", "HSE06 single point, 4 runs (166 atoms): 423 to 511 s each on 16 vCPUs (AMD EPYC)."]}